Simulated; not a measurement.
{"property": "core-level binding energies and their shifts (XPS)", "surface": "Si₀.₅Ge₀.₅(100), with OH on each dimer's Si and H on its Ge, on alternate sides of the row", "species": "HfCl4 (hafnium tetrachloride), adsorbed whole. Its Hf is bonded to 1 O of the surface. It accepts 2 hydrogen bonds.", "structure_from": "r²SCAN+rVV10 in our DFT code relaxed it, after a search with a learned potential. It's the lowest structure found in which the adsorbate stays whole, and its reactions, which may lead lower, weren't searched for. In that functional it lies at -1.21 eV from the clean slab and the free adsorbate.", "series": ["Core levels after adsorption of compounds of Hf on Si₀.₅Ge₀.₅(100), with OH on each dimer's Si and H on its Ge, on alternate sides of the row, changing the ligands", "Core levels after adsorption of the compounds MCl4 on Si₀.₅Ge₀.₅(100), with OH on each dimer's Si and H on its Ge, on alternate sides of the row, changing the central atom M", "Core levels after adsorption of HfCl4 on the hydroxylated (100) faces of Si and Ge, changing the share of Ge", "Core levels after adsorption of HfCl4 on Si₀.₅Ge₀.₅(100), changing how the surface is ended"], "slab": "The slab was cut from the bulk crystal, with 7 atomic layers and an H-capped back. The lowest 2 layers and their H are held. The best arrangements from annealing with the learned potential PET-MAD-S were at most 0.01 eV lower in DFT. Here its cell has 28 Si, 28 Ge, 24 H, 4 O, Hf and 4 Cl in all, on 1.22 nm², which makes 0.82 of the added species per nm². The alloy is one random arrangement, with each layer half Ge and every dimer Si–Ge, whereas Ge gathers at a real face.", "definition": "A binding energy is the energy that takes one electron out of that atom's core shell, with the other electrons relaxed and the nuclei held, as in the main line of an X-ray photoelectron spectrum (XPS). It counts from the clean face's vacuum level, with the substrate's own lines held where they are on the clean face, as spectra are aligned in practice. A measured spectrum counts from the sample's Fermi level, and so lies several eV lower, so it's the distances between the lines here, the substrate's included, that compare with one. A shift is this line less the other, so that a positive one is a higher binding energy. Its initial-state part is the change in the depth of the shell's Kohn–Sham level without a hole, and its final-state part is the rest, which is negative where the hole is better screened. Satellites, multiplets and vibrations are left out.", "method": "Plane-wave PAW DFT in VASP 6.6.1, in r²SCAN, HSE06 and PBEsol, all on that one structure, with a cutoff of 450 eV, real-space projectors, Gaussian smearing of 0.05 eV, a shifted 2×2 mesh, and the Coulomb kernel cut off across the vacuum. The PAW files are Si_GW, Ge_d, H, O, Hf_sv_GW and Cl_GW. Each energy is the difference of two self-consistent total energies, with and without the hole (ΔSCF). The hole is spherical and has no spin, and the rest of the core is frozen. The runs have no spin. The electron leaves the slab. Our own classical correction turns the thin slab, with a hole in every cell, into a thick solid with one hole. It treats the hole as a charge in a layered dielectric (after Komsa and Pasquarello, Phys. Rev. Lett. 110, 095505, 2013), whose permittivity is the slab's own answer to a field in r²SCAN. With a hole the bands' fillings are held, with few or no empty bands, so VASP's warnings of too few bands and of their order are expected. The energy is minimised until a step gains under 3 meV, or for at most 16 steps (twice, if those still gain over 30), in PBEsol from the ground state's orbitals, and then in each other functional from the last one's. That aims at the state which grows out of the ground state, though where the hole pulls an empty level down, electrons can drift into it. Ge's 3d shell is in the valence, so a hole in its 3p shell stands in for one in 3d. HSE06 took one point of that mesh, plus r²SCAN's change from there to the whole mesh. Charges are Bader's, from critic2, and count the hole's own. They're only a rough guide to a shift, since a hole makes its atom's basin swell, and the border between two atoms of one element moves easily. So a species' gain of Bader electrons overstates what the hole draws from the slab, most of all where its atom is bonded to the surface. A bond here is a distance within about 0.4 Å of the sum of two covalent radii.", "scale": "The calculation gives only differences, so each functional is made to match one measured line of each element, which no shift depends on: Hf 4f7/2 at 14.2 eV from the Fermi level in hafnium (as given by the X-Ray Data Booklet), with HSE06 made to match r²SCAN on HfCl4 gas instead; Cl 2p3/2 at 207.39 eV in HCl gas (as given by Beach, 1985); O 1s at 539.9 eV in H2O gas (as given by Ozaki et al., 2016); Ge 3d5/2 at 36.85 eV in GeH4 gas (our estimate from the unresolved doublet's 36.9 eV in Perry and Jolly, 1973, on a later calibration); Si 2p3/2 at 107.1 eV in SiH4 gas (our estimate from the 107.3 eV that Ozaki et al., 2016 give for Si 2p, which we take for the doublet's centre). ", "known_errors": "Our lab check was on bare and ended faces of Si, Ge, diamond and SiC, small organic molecules on Si and Ge, and bare III–V faces. r²SCAN missed 31 measured shifts between two lines of one element in one sample by 0.12 eV on average, or 25% of their mean size (HSE06 by 0.12 eV and PBEsol by 0.14 eV), and by 0.6 at most, and had the right sign in 24 of the 25 of 0.2 eV or more. It missed 6 distances between lines of unlike elements by 0.17 eV on average, or 0.06% (HSE06 by 0.16 eV and PBEsol by 0.24 eV), and by 0.3 at most. In a change of those from one species or surface to another it missed by 0.23 eV, or 25% of the changes' mean size. That met our own marks. It had no case like this one, with such a species on this sort of substrate, so these values' errors may be larger. A transition metal's own line in a compound is less sure: r²SCAN missed 6 measured shifts of Ti, Cr, Fe and Co between gases by 0.45 eV on average, or 18% (HSE06 by 0.30 eV). The scale of Hf is set in a metallic crystal, and carries over to other materials less well. On such scales r²SCAN's binding energies of gases were off from measurements by -0.1 to +0.1 eV for Sn, -1.2 to -0.3 eV for Ti, -1.1 to -0.3 eV for Cr, +0.3 to +0.4 eV for Fe and +0.2 to +0.9 eV for Co (at most 0.3%), and no other element was tested. A distance between such a line and another element's has that error too, and shifts between like compounds should be surer. On the molecules by which we chose the PAW files, r²SCAN's shifts differed on average from those of all-electron PySCF, whose whole core relaxes, by 0.04 eV for Hf (2%; 3 molecules; 0.25 eV in the final-state part alone), 0.09 eV for Cl (3%; 7 molecules; 0.03 eV in the final-state part alone), 0.03 eV for O (2%; 8 molecules; 0.05 eV in the final-state part alone), 0.04 eV for Ge (1%; 5 molecules; 0.10 eV in the final-state part alone) and 0.18 eV for Si (7%; 6 molecules; 0.11 eV in the final-state part alone). In tests on a few insulators and semiconductors, a line moved by 0.03 eV on average and 0.16 at most with the holes twice as far apart, at the same coverage (21 holes, in PBEsol); by 0.03 eV on average and 0.10 at most with a thicker slab (9 holes, in PBEsol); by 0.01 eV on average and 0.08 at most with a finer k-mesh (15 holes, in PBEsol); by 0.03 eV on average and 0.13 at most with a cutoff of 600 eV and exact projectors (9 holes, in r²SCAN). Between our thin slabs of one compound, the distance of the substrate's own lines from each other varies by up to about 0.4 eV (0.7 in SrTiO₃). No shift of a surface species from a free molecule was checked against measurements, and such a one also has the error of the face's vacuum level. The lines are for this coverage, and include the field of the species in the other cells. In three PBEsol tests outside metals, a quarter of the coverage moved a line by 0.14 to 0.37 eV, or 14 to 27% of the species' change to the vacuum level. A line also depends on its structure: bonds 0.02 Å shorter moved one molecule's Hf 4f by 0.22 eV.", "substrate": {"about": "Its own lines are of a hole on one atom near the clean slab's middle, which is only 6 Å under its outermost atoms, moved by their initial-state shifts to the mean of that element's atoms there.", "binding_energy_eV": {"Si 2p3/2": {"r²SCAN": 103.64, "HSE06": 103.74, "PBEsol": 103.76}, "Ge 3d5/2": {"r²SCAN": 33.32, "HSE06": 33.42, "PBEsol": 33.37}}, "standard_deviation_of_those_atoms'_levels_in_r²SCAN_eV": {"Si": 0.15, "Ge": 0.1}, "electronic_permittivity_in_the_slab's_middle_in_r²SCAN": 12.4, "change_of_the_vacuum_level_from_the_clean_face's_in_r²SCAN_eV": 0.79}, "lines": [{"line": "Hf 4f7/2", "atom": "Hf1", "which_is": "Hf in HfCl4, bonded to 4 Cl, and to O of the surface", "atoms_like_it_with_itself": 1, "bond_lengths_ang": {"Cl": [2.32, 2.34, 2.35, 2.36], "surface O": [2.26]}, "height_over_the_clean_face's_outermost_heavy_atom_ang": 1.8, "rerun": "So r²SCAN and HSE06 were run again from r²SCAN's own ground state, which stops sooner, with less of that transfer, and those are the values here. Where a transfer is real, the first value may be the better one. PBEsol's correction for the images takes the new dipole too. At first r²SCAN gave 22.10 eV.", "doubt": "Its energy was slow to settle, probably as electrons drifted into a level that the hole pulls down. So every functional's value may include some or all of that transfer, and a measured line may be split, or lie higher. ", "binding_energy_eV": {"r²SCAN": 22.28, "HSE06": 22.28, "PBEsol": 21.8}, "shifts": [{"from": "free HfCl4's Hf bonded to 4 Cl", "eV": {"r²SCAN": -1.99, "HSE06": -1.99, "PBEsol": -2.08}, "initial-state_part_in_r²SCAN_eV": -0.51, "final-state_part_in_r²SCAN_eV": -1.48}], "in_r²SCAN": {"bader_charge_without_and_with_the_hole_e": [2.39, 2.39], "species'_gain_of_bader_electrons_with_the_hole": 0.25, "correction_for_the_hole's_images_already_included_eV": 3.07}}, {"line": "Cl 2p3/2", "atom": "Cl2", "which_is": "Cl in HfCl4, bonded to Hf", "atoms_like_it_with_itself": 4, "bond_lengths_ang": {"Hf": [2.34]}, "height_over_the_clean_face's_outermost_heavy_atom_ang": 2.8, "binding_energy_eV": {"r²SCAN": 204.09, "HSE06": 204.12, "PBEsol": 204.07}, "shifts": [{"from": "free HfCl4's Cl bonded to Hf", "eV": {"r²SCAN": -2.04, "HSE06": -2.03, "PBEsol": -2.07}, "initial-state_part_in_r²SCAN_eV": -0.83, "final-state_part_in_r²SCAN_eV": -1.21}], "in_r²SCAN": {"bader_charge_without_and_with_the_hole_e": [-0.6, 0.11], "species'_gain_of_bader_electrons_with_the_hole": 0.12, "range_of_the_like_atoms'_initial-state_shifts_from_this_one_eV": [-0.3, 0.22], "correction_for_the_hole's_images_already_included_eV": 3.22}}, {"line": "O 1s", "atom": "O3", "which_is": "surface O bonded to H and Si, and to Hf of the species", "atoms_like_it_with_itself": 1, "bond_lengths_ang": {"H": [0.97], "Si": [1.74], "species Hf": [2.26]}, "height_over_the_clean_face's_outermost_heavy_atom_ang": 0.0, "binding_energy_eV": {"r²SCAN": 537.63, "HSE06": 537.62, "PBEsol": 537.51}, "in_r²SCAN": {"bader_charge_without_and_with_the_hole_e": [-1.48, -0.93], "correction_for_the_hole's_images_already_included_eV": 2.77}}], "agreement_of_the_functionals": {"shifts_whose_sign_they_agree_on": 2, "shifts_whose_sign_they_disagree_on": 0, "their_mean_span": "0.07 eV, or 3% of the shifts' mean size"}, "clean_face's_top_atoms'_binding_energies_in_r²SCAN_eV": ["O bonded to H and Si, 0.0 Å deep: 536.54"], "structure": {"about": "In Å, with z along the outward normal. The atoms with lines are numbered, and the rest of the species and the slab's nearest atoms follow.", "cell_ang": [[11.067, 0.0, 0.0], [0.0, 11.067, 0.0], [0.0, 0.0, 25.0]], "atoms": ["Hf1 0.00 0.00 0.00", "Cl2 1.23 1.71 1.00", "O3 1.25 0.64 -1.77", "Cl -1.31 -0.58 1.83", "Cl 1.00 -2.10 -0.34", "Cl -1.78 0.59 -1.43", "H 1.80 1.40 -1.53", "Si 1.53 0.07 -3.39", "H -4.10 0.45 -1.35", "H 0.98 -4.53 -1.12", "H 3.66 -1.97 -1.86", "H -1.94 3.63 -1.86", "H -1.81 -2.54 -1.86", "O -4.98 0.68 -1.68", "Si 2.40 1.86 -4.64", "O 0.73 -5.17 -1.80", "Ge 3.24 -1.69 -3.30", "Ge -0.39 -0.91 -4.45", "H 3.71 3.14 -1.90"]}, "run_times": ["the ground state of a slab in VASP, in PBEsol and then r²SCAN, with its answer to a field (89 atoms): 1,190 s on 16 vCPUs (Intel Xeon).", "the ground state of a slab in VASP, in PBEsol and then r²SCAN and then HSE06 (89 atoms): 2,886 s on 16 vCPUs (AMD EPYC).", "a core hole of a slab in VASP, in PBEsol and then r²SCAN, 3 runs (89 atoms): 522 to 867 s each on 16 vCPUs (AMD EPYC, Intel Xeon).", "a core hole of a slab in VASP, in PBEsol and then r²SCAN and then HSE06, 3 runs (89 atoms): 845 to 1,109 s each on 16 vCPUs (AMD EPYC, Intel Xeon).", "a core hole of a slab in VASP, in r²SCAN (89 atoms): 808 s on 16 vCPUs (Intel Xeon).", "a core hole of a slab in VASP, in r²SCAN and then HSE06 (89 atoms): 1,269 s on 16 vCPUs (AMD EPYC)."]}